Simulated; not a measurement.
{"step": "MoO(C2H5)Cl3* → MoOCl3* + C2H5*", "face": "Mo(110)", "about": "Part of a network of reactions for the thermal atomic layer deposition of Mo on itself. The slab was cut from the crystal at rev-vdW-DF2's lattice (a = 3.149 Å), and is 6.7 Å thick, with its lowest 50% of atoms held. In rev-vdW-DF2's tests of this slab with Cl, CO and an adatom, a finer k-mesh than the energies' moved an energy of adsorption by up to 0.03 eV (1.5%), a wider cell (where the site was the same) by 0.02 eV (0.8%), and more held layers by 0.02 eV (0.9%), where the percentages are of those energies' mean size. ", "method": "Plane-wave PAW DFT in our DFT code. rev-vdW-DF2 made the structures and vibrations, from starts that learned potentials proposed, and r²SCAN+rVV10, optB88-vdW and RPBE are single points on those structures. optB88-vdW is close kin to rev-vdW-DF2, so their agreement shows little, and RPBE has no dispersion, so it binds large fragments too weakly. A star marks what is adsorbed. Each fragment is alone in its cell on a clean face, where a film that grows is crowded and rough. Energies are electronic, with no zero-point energy unless they say so. The slab is Mo64, with its lowest 32 atoms held, in a cell of 1.12 nm² by 25 Å, with a dipole correction. Its k-mesh is 2×2 shifted for structures and 3×3 for energies, which are extrapolated from a Gaussian smearing of 0.2 eV. Each energy had a search for lower electronic states. rev-vdW-DF2's also tested for a magnet, and the other methods have spin only where it found one. Wavenumbers are with the slab held still, so by the reduced mass the stretch of a bond to one of its atoms is too low, by up to about half where that atom is much the lighter. Reactants and products are each at their lowest found, and apart, from runs that aren't among those timed here. For a metal complex that any cycle doses, a whole silane, H2, O2, O3 and N2O, that is only among the forms in which it lands from the gas. Atoms count as bonded within 1.22 times the sum of their covalent radii plus 0.1 Å, and hollows of different stacking aren't told apart.", "search": "The learned potential PET-MAD began 36 scans and 80 guesses with the bonds half made, and refined the lowest. Another learned potential climbed from 32 copies of the lowest tops. DFT tried 5 of the lowest paths, and a lower one may exist. Moves between sites and conformers are taken to be faster than the step. One calculator jumped between all these structures, which is the likely cause of any warning on its trajectory's energy.", "known_errors": ["Against 15 barriers of small molecules on Ru, Rh, Ir and NiAl, derived from measurements (three are those of functionals that match molecular beams, one of them RPBE), the mean absolute error was 0.41 eV (46% of the mean size) in rev-vdW-DF2, 0.50 (55%) in r²SCAN+rVV10, 0.35 (39%) in optB88-vdW and 0.16 (18%) in RPBE. On average rev-vdW-DF2 put the 7 from the gas 0.56 eV (77%) too low, the 5 splittings on the surface 0.29 eV (31%) too low and the 3 recombinations 0.28 eV (22%) too high. In rev-vdW-DF2, 29 differences between them of over 0.2 eV (0.87 on average) were 58% off, and 86% had the right sign. So rev-vdW-DF2 missed our pass mark (0.2 eV and 25%, with differences under 50% off and 85% right in sign). RPBE met it. Trends between faces are barely tested. No measured case had a halogen, a precursor or a large ligand, or was on Mo or a silicide.", "In all 26 whole reactions that were checked against tabulated enthalpies (of metal halides, carbonyls and RuO₄), all four methods put the way from the gaseous precursor to the film too far uphill, by a mean 1.6 to 1.9 eV a molecule (47% to 57% of the mean size). Their spread doesn't show this error, and how it's shared among the steps is unknown.", "A random 162 steps were searched again on PET-MAD alone, about three times as hard and from another seed. In rev-vdW-DF2 its top was over 0.1 eV lower (about 14% of a typical barrier) in 24, and that much higher in 11. Only 10 of the lower ones were converged saddles that lead to the products, and those were at most 0.5 eV lower.", "As a test of the program alone, VASP made r²SCAN+rVV10 single points on the same structures for 1099 steps of smaller fragments without spin. Its barriers differed from our DFT code's by a mean 0.004 eV (0.6% of their mean size), and by at most 0.03."], "outcome": "On the lowest proposed path DFT couldn't converge this step's saddle, so the barrier is only an estimate, which may be too high or too low. The top is no stationary point: DFT relaxed it with its reacting coordinates held where PET-MAD's path was highest, and with springs on any other bond within the adsorbate that was about to part. ", "reaction_energy_eV": {"rev-vdW-DF2": -1.2, "r²SCAN+rVV10": -1.38, "optB88-vdW": -1.07, "RPBE": -0.87, "range": "0.51 eV, 45% of their mean size (0.31 eV without RPBE)", "signs": "agree"}, "in_rev-vdW-DF2": {"apart": {"MoO(C2H5)Cl3*": "Mo to 3 Mo; Cl to 3 Mo; Cl to 2 Mo (×2); O to 2 Mo", "MoOCl3*": "Mo to 4 Mo; Cl to 3 Mo; Cl to 2 Mo (×2); O to 3 Mo", "C2H5*": "C to 3 Mo; H to 1 Mo (×3); C to 1 Mo"}, "at_the_top": {"bonds_to_the_slab_Å": {"Mo1–Mo(s)": [2.37, 2.51, 2.99, 3.32], "C2–Mo(s)": [2.31], "H3–Mo(s)": [2.08], "Cl9–Mo(s)": [2.63, 2.73], "Cl10–Mo(s)": [2.55, 2.66, 2.8], "Cl11–Mo(s)": [2.44, 2.6, 2.78], "O12–Mo(s)": [2.02, 2.15, 2.15]}, "own_bonds_Å": {"Mo1–C2": 2.64, "C2–H3": 1.15, "C2–C5": 1.52, "Mo1–Cl9": 2.52, "Mo1–Cl10": 2.87, "Mo1–Cl11": 2.86, "Mo1–O12": 2.07}, "bader_charge_e": -2.43, "bader_charges_e": {"Mo1": 0.85, "C2": -0.35, "C5": 0.03, "Cl9": -0.62, "Cl10": -0.6, "Cl11": -0.59, "O12": -1.11}, "work_function_eV": {"clean": 4.84, "with_it": 4.25}, "d_band_centre_of_the_bonded_atoms_when_clean_eV": -0.21, "largest_move_of_a_slab_atom_Å": 0.37, "structure_Å": "Mo1 0.00 0.00 1.94; C2 -0.59 -2.47 2.65; H3 -0.04 -3.39 2.22; H4 0.22 -2.04 3.28; C5 -1.74 -2.95 3.52; H6 -2.15 -2.13 4.12; H7 -1.39 -3.72 4.23; H8 -2.56 -3.38 2.93; Cl9 -0.75 2.37 2.35; Cl10 2.71 0.93 2.10; Cl11 -2.82 -0.49 2.01; O12 1.30 -1.46 1.27; Mo(s) -1.32 0.12 -0.03; Mo(s) -0.34 -2.51 0.35; Mo(s) 1.53 0.22 -0.05; Mo(s) 0.50 2.70 0.07; Mo(s) -2.21 2.77 0.07; Mo(s) 4.26 0.13 0.09; Mo(s) 3.22 2.72 0.00; Mo(s) -4.10 0.23 0.06; Mo(s) -3.04 -2.44 0.03; Mo(s) 2.49 -2.49 0.00"}}, "run_times": ["a search for a fragment's poses with the learned potential PET-MAD (76 atoms): 752 s on 16 vCPUs (AMD EPYC).", "a search for a step's saddles with the learned potential PET-MAD (76 atoms): 4,258 s on 16 vCPUs (Intel Xeon).", "rev-vdW-DF2 search for a saddle and its ends in our DFT code, with the learned potential PET-MAD choosing the steps (76 atoms): 2,780 s on 16 vCPUs (AMD EPYC).", "rev-vdW-DF2 relaxation of a slab in our DFT code (64 atoms): 29 s on 16 vCPUs (AMD EPYC).", "rev-vdW-DF2 single point on a slab in our DFT code, with a search for lower electronic states, 3 runs (64 to 76 atoms): 20 to 282 s each on 16 vCPUs (AMD EPYC).", "r²SCAN+rVV10 single point on a slab in our DFT code, with a search for lower electronic states, 2 runs (64 to 76 atoms): 146 to 166 s each on 16 vCPUs (AMD EPYC).", "optB88-vdW single point on a slab in our DFT code, with a search for lower electronic states, 2 runs (64 to 76 atoms): 41 to 83 s each on 16 vCPUs (AMD EPYC).", "RPBE single point on a slab in our DFT code, with a search for lower electronic states, 2 runs (64 to 76 atoms): 45 to 78 s each on 16 vCPUs (AMD EPYC, Intel Xeon).", "searches for saddles and their ends with a learned potential, and not DFT (76 atoms): 36 s on one shared H100.", "rev-vdW-DF2 force constants of an adsorbate by finite differences in our DFT code, 2 runs (76 atoms): 570 to 1,945 s each on 16 vCPUs (AMD EPYC, Intel Xeon)."]}